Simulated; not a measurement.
{"material": "amorphous Zr₀.₉La₀.₁O₁.₉₅ on 4H-SiC", "family": "amorphous insulators on GaN and silicon carbide", "design": {"channel": "4H-SiC", "host": "Zr", "guest": "La", "share": 0.1, "nitrogen": 0}, "what": "one cell of amorphous Zr₀.₉La₀.₁O₁.₉₅", "formula": "La4Zr31O68", "method": "Quenched from the melt with the learned potential PET-MAD, which also gave the vibrations, and relaxed with its cell in r²SCAN (our DFT code). The gap with vibrations is from one snapshot, so its difference from the gap at rest is noisy. A gap is at Γ. It passes over one filled level for every 20 anions, and up to as many empty ones that are spread over fewer than ten atoms. The optical permittivity is from r²SCAN in VASP.", "check_against_measurements": {"summary": "Barriers for holes were compared with 18 photoemission values from three groups, mostly of simple oxides on GaN. A change of insulator within one group's values was 0.63 eV off, against 1.03 eV for predicting no change, but among the metal oxides alone it was hardly better than predicting no change. Barriers for electrons failed the same check (1.6 eV off, no better than no change), and oxynitrides, the interface's own dipole and the other properties are unchecked.", "properties": {"barrier for holes": {"bar": "missed, with an error in a change of 0.63 eV, where 0.5 was allowed and predicting no change gives 1.03", "least_change_taken_as_resolved": "0.65 eV"}}, "failed": {"barrier for electrons": "an error in a change of 1.63 eV, against a bar of 0.50 and 1.60 for predicting no change"}}, "known_limit": "Against 12 measured cases on GaN and SiC, ten of this method's conduction edges were within about 0.8 eV, as often high as low. MgO's was about 3 eV too low, and that of an oxide of Al and Ti 1.5 eV too high. So a change in the barrier for electrons between insulators was no better than predicting none.", "caveats": ["By our own rule, a cell is partly crystallised if its cations' strongest Bragg peak is over half a perfect crystal's. Glassy ones have 0.15 to 0.4 of it, and some lie between.", "The hybrid's gaps of these glasses can miss those of real films by about 2 eV either way. Silica's is 9.9 eV against a measured 8.9 (Afanas'ev and Stesmans, 2000), and MgO's barriers on GaN are 2.3 eV for holes and 0.1 for electrons, against a measured 1.2 and 2.8 (Supardan and colleagues, 2019)."], "quench_ps": 13.8, "partly_crystallised": false, "density_g_cm3": 5.318, "optical_permittivity_zz": 4.397, "gap_ev": {"r2scan": 4.241, "hse06": 5.305, "dielectric_dependent_pbe0": 5.856, "dielectric_dependent_pbe0_with_vibrations": 5.543}, "cations": {"La": {"anions_around": 7.5, "median_bond_angstrom": 2.532}, "Zr": {"anions_around": 6.419, "median_bond_angstrom": 2.127}}, "largest_force_left_ev_angstrom": 0.058, "structure_from_learned_potential": {"lattice_angstrom": [[11.165, 0.0, 0.0], [0.0, 11.165, 0.0], [0.0, 0.0, 11.165]], "sites_fractional": [["O", 0.2257, 0.8916, 0.9285], ["Zr", 0.913, 0.5446, 0.9958], ["Zr", 0.2359, 0.049, 0.5622], ["Zr", 0.6788, 0.876, 0.6334], ["O", 0.9467, 0.6289, 0.2984], ["O", 0.0466, 0.9006, 0.2161], ["O", 0.3076, 0.1928, 0.6467], ["Zr", 0.0592, 0.3, 0.0597], ["Zr", 0.956, 0.8776, 0.5862], ["Zr", 0.7887, 0.5846, 0.6985], ["O", 0.7738, 0.9261, 0.2163], ["O", 0.5243, 0.3857, 0.6366], ["Zr", 0.2946, 0.2774, 0.8186], ["Zr", 0.1125, 0.0888, 0.2648], ["O", 0.9284, 0.7328, 0.0767], ["O", 0.6509, 0.2341, 0.0055], ["O", 0.0977, 0.1201, 0.0922], ["O", 0.854, 0.9665, 0.7473], ["Zr", 0.5332, 0.727, 0.3892], ["O", 0.7286, 0.9741, 0.9916], ["Zr", 0.1097, 0.8149, 0.054], ["La", 0.7391, 0.096, 0.3462], ["O", 0.4621, 0.5687, 0.5017], ["O", 0.0561, 0.4916, 0.1139], ["O", 0.4848, 0.0355, 0.1522], ["O", 0.1656, 0.1885, 0.4464], ["O", 0.988, 0.9138, 0.948], ["Zr", 0.9453, 0.3367, 0.7815], ["O", 0.9352, 0.4234, 0.3718], ["Zr", 0.2222, 0.7641, 0.7746], ["O", 0.2067, 0.9709, 0.3924], ["O", 0.1726, 0.6895, 0.1844], ["Zr", 0.8913, 0.7992, 0.2637], ["O", 0.2661, 0.9217, 0.1665], ["O", 0.6647, 0.2168, 0.5319], ["O", 0.1533, 0.6797, 0.9287], ["O", 0.5866, 0.555, 0.3159], ["Zr", 0.7918, 0.5435, 0.3506], ["O", 0.8712, 0.3634, 0.0495], ["O", 0.1502, 0.6427, 0.4232], ["O", 0.5229, 0.7543, 0.2009], ["O", 0.5572, 0.7849, 0.5552], ["Zr", 0.1061, 0.5686, 0.582], ["O", 0.441, 0.2987, 0.4288], ["O", 0.6108, 0.0432, 0.6714], ["O", 0.2719, 0.4578, 0.249], ["La", 0.2712, 0.5304, 0.0304], ["O", 0.9546, 0.4978, 0.6538], ["O", 0.3621, 0.8035, 0.3707], ["La", 0.5946, 0.3706, 0.8606], ["O", 0.7005, 0.3549, 0.3269], ["O", 0.1191, 0.2707, 0.7603], ["Zr", 0.7955, 0.1391, 0.9825], ["O", 0.8702, 0.6672, 0.8537], ["O", 0.075, 0.7452, 0.6569], ["O", 0.9956, 0.832, 0.4193], ["O", 0.9144, 0.2491, 0.6077], ["O", 0.7742, 0.2207, 0.8027], ["O", 0.6005, 0.5877, 0.7624], ["Zr", 0.0057, 0.2778, 0.453], ["O", 0.0964, 0.2949, 0.251], ["O", 0.7282, 0.5159, 0.5264], ["O", 0.0274, 0.4461, 0.8992], ["O", 0.3992, 0.7214, 0.7695], ["O", 0.6792, 0.7402, 0.026], ["Zr", 0.8285, 0.8331, 0.9184], ["Zr", 0.3962, 0.9876, 0.319], ["Zr", 0.2803, 0.3076, 0.3493], ["Zr", 0.093, 0.5102, 0.2913], ["O", 0.7989, 0.172, 0.1623], ["O", 0.4774, 0.2168, 0.7914], ["Zr", 0.435, 0.5528, 0.6795], ["Zr", 0.3496, 0.9995, 0.0253], ["O", 0.9518, 0.1312, 0.3607], ["Zr", 0.5968, 0.6018, 0.1309], ["O", 0.6765, 0.8165, 0.8023], ["Zr", 0.7805, 0.1256, 0.6523], ["O", 0.2865, 0.1209, 0.9111], ["O", 0.0568, 0.0235, 0.6149], ["Zr", 0.6106, 0.901, 0.135], ["O", 0.965, 0.1989, 0.92], ["O", 0.4124, 0.0549, 0.491], ["Zr", 0.5743, 0.418, 0.4611], ["O", 0.483, 0.8903, 0.9725], ["O", 0.2509, 0.9237, 0.694], ["O", 0.2465, 0.5839, 0.6815], ["O", 0.2222, 0.3353, 0.9908], ["O", 0.3788, 0.4423, 0.8263], ["O", 0.739, 0.7225, 0.3493], ["Zr", 0.4937, 0.1831, 0.614], ["O", 0.57, 0.4294, 0.0817], ["O", 0.5706, 0.932, 0.3356], ["O", 0.7986, 0.9789, 0.522], ["Zr", 0.5359, 0.7407, 0.8858], ["Zr", 0.1794, 0.7969, 0.3316], ["La", 0.0941, 0.052, 0.8341], ["O", 0.1476, 0.4169, 0.4658], ["O", 0.2988, 0.1495, 0.2596], ["O", 0.8202, 0.7481, 0.6181], ["O", 0.7711, 0.5342, 0.1542], ["O", 0.4667, 0.6207, 0.0004], ["O", 0.7987, 0.4548, 0.8322], ["Zr", 0.7186, 0.343, 0.1457]]}, "structure_after_r2scan": {"lattice_angstrom": [[11.196, 0.143, 0.128], [0.143, 11.246, 0.066], [0.128, 0.066, 11.094]], "sites_fractional": [["O", 0.2224, 0.8904, 0.9368], ["Zr", 0.9205, 0.5521, 0.0066], ["Zr", 0.2338, 0.0524, 0.5655], ["Zr", 0.6803, 0.8764, 0.6286], ["O", 0.9464, 0.6329, 0.2982], ["O", 0.0459, 0.9023, 0.2143], ["O", 0.3082, 0.1939, 0.6469], ["Zr", 0.0596, 0.2998, 0.0614], ["Zr", 0.9584, 0.8787, 0.5905], ["Zr", 0.7871, 0.5806, 0.6928], ["O", 0.7726, 0.9284, 0.2161], ["O", 0.5225, 0.3856, 0.6355], ["Zr", 0.296, 0.276, 0.8195], ["Zr", 0.1167, 0.0898, 0.2643], ["O", 0.9258, 0.7362, 0.0786], ["O", 0.6553, 0.2324, 0.0117], ["O", 0.1043, 0.1191, 0.0891], ["O", 0.8466, 0.9585, 0.7419], ["Zr", 0.5319, 0.7254, 0.3947], ["O", 0.725, 0.9688, 0.991], ["Zr", 0.0989, 0.8135, 0.0533], ["La", 0.7415, 0.0981, 0.3429], ["O", 0.464, 0.5706, 0.5026], ["O", 0.0637, 0.4936, 0.1136], ["O", 0.4824, 0.0325, 0.1505], ["O", 0.1642, 0.1918, 0.4512], ["O", 0.9804, 0.9132, 0.9404], ["Zr", 0.9459, 0.3348, 0.7811], ["O", 0.9367, 0.4259, 0.3638], ["Zr", 0.2203, 0.7649, 0.7759], ["O", 0.2033, 0.9725, 0.3989], ["O", 0.1732, 0.6925, 0.1827], ["Zr", 0.8901, 0.8036, 0.272], ["O", 0.2686, 0.9266, 0.1796], ["O", 0.6661, 0.2188, 0.5293], ["O", 0.1463, 0.6795, 0.9272], ["O", 0.5911, 0.5553, 0.3163], ["Zr", 0.7927, 0.5458, 0.3477], ["O", 0.8789, 0.3736, 0.053], ["O", 0.1512, 0.6452, 0.421], ["O", 0.5229, 0.7544, 0.2053], ["O", 0.5586, 0.7841, 0.5592], ["Zr", 0.1092, 0.5717, 0.5823], ["O", 0.4421, 0.3015, 0.4278], ["O", 0.611, 0.0432, 0.6642], ["O", 0.272, 0.4548, 0.2456], ["La", 0.2726, 0.5297, 0.0278], ["O", 0.9575, 0.5014, 0.6483], ["O", 0.3613, 0.8036, 0.3772], ["La", 0.5959, 0.3653, 0.8589], ["O", 0.7025, 0.352, 0.3239], ["O", 0.1205, 0.2674, 0.7626], ["Zr", 0.7956, 0.1298, 0.981], ["O", 0.8604, 0.6571, 0.8596], ["O", 0.0775, 0.7471, 0.6581], ["O", 0.997, 0.8329, 0.4207], ["O", 0.9121, 0.2515, 0.6068], ["O", 0.7728, 0.2063, 0.8039], ["O", 0.5979, 0.587, 0.7642], ["Zr", 0.0037, 0.2806, 0.4495], ["O", 0.0988, 0.2906, 0.2503], ["O", 0.7275, 0.515, 0.5245], ["O", 0.02, 0.448, 0.8947], ["O", 0.3952, 0.7188, 0.7747], ["O", 0.6758, 0.7398, 0.0245], ["Zr", 0.8233, 0.8293, 0.9116], ["Zr", 0.3957, 0.9866, 0.3213], ["Zr", 0.281, 0.3068, 0.3504], ["Zr", 0.0957, 0.5161, 0.2931], ["O", 0.8115, 0.1735, 0.1574], ["O", 0.4777, 0.2154, 0.7895], ["Zr", 0.436, 0.5518, 0.6824], ["Zr", 0.3474, 0.9962, 0.0281], ["O", 0.9533, 0.1339, 0.3616], ["Zr", 0.5973, 0.6035, 0.1308], ["O", 0.6725, 0.8166, 0.7995], ["Zr", 0.7813, 0.1253, 0.6481], ["O", 0.2896, 0.1181, 0.9095], ["O", 0.0541, 0.0242, 0.6214], ["Zr", 0.6099, 0.8984, 0.1367], ["O", 0.9618, 0.2012, 0.924], ["O", 0.4098, 0.0558, 0.4915], ["Zr", 0.5762, 0.4167, 0.4599], ["O", 0.48, 0.8868, 0.9738], ["O", 0.248, 0.9259, 0.699], ["O", 0.249, 0.5851, 0.6804], ["O", 0.2201, 0.3349, 0.9889], ["O", 0.3795, 0.4408, 0.83], ["O", 0.7374, 0.7243, 0.353], ["Zr", 0.4927, 0.1824, 0.6108], ["O", 0.5802, 0.4337, 0.0761], ["O", 0.5699, 0.9309, 0.3356], ["O", 0.8019, 0.9799, 0.517], ["Zr", 0.5339, 0.7382, 0.8852], ["Zr", 0.1819, 0.8011, 0.3295], ["La", 0.0975, 0.0544, 0.841], ["O", 0.1451, 0.4195, 0.462], ["O", 0.3002, 0.1499, 0.263], ["O", 0.824, 0.7478, 0.6174], ["O", 0.7736, 0.5391, 0.154], ["O", 0.4637, 0.6239, 0.0068], ["O", 0.7894, 0.4391, 0.8069], ["Zr", 0.7257, 0.3441, 0.1429]]}, "run_times": ["r²SCAN and HSE06 on the channel's crystal in our DFT code (8 atoms): 8 s on 16 vCPUs (Intel Xeon).", "melt, quench and vibrations of the glass with PET-MAD, 6 runs (103 atoms): 1,222 to 3,414 s each on 4 vCPUs (AMD EPYC, Intel Xeon).", "r²SCAN relaxation of the glass in our DFT code, 6 runs (103 atoms): 112 to 885 s each on 16 vCPUs (AMD EPYC, Intel Xeon).", "levels of the glass in our DFT code, once with HSE06 and twice with dielectric-dependent PBE0, 6 runs (103 atoms): 249 to 346 s each on 16 vCPUs (AMD EPYC, Intel Xeon).", "melt and quench of the insulator on the channel with PET-MAD, 10 runs (283 atoms): 1,343 to 1,985 s each on 16 vCPUs (AMD EPYC).", "r²SCAN relaxation of the stack in our DFT code, 10 runs (379 atoms): 257 to 617 s each on 16 vCPUs (Intel Xeon)."]}